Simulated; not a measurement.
{"formula": "NiMnCl4", "space_group": "P2/m", "property": "effective masses", "method": {"name": "r²SCAN+U+rVV10 without spin–orbit coupling or phonons, as the bare bands' conductivity masses, averaged over each edge's carriers at 300 K", "program": "The DFT code and BoltzTraP2 26.3.1"}, "notes": ["The layers lie in the ab plane.", "A carrier's mass is the harmonic mean over directions.", "The distance to the next band is the least at one k-point, among the states within 0.1 eV of the edge.", "The moments are held in their order, which a real crystal may have lost at 300 K. Another order, even of nearly the same energy, can halve or double a heavy mass.", "Values are capped at 50 mₑ. A heavier mass is only rough, and the interpolation's noise can make it far too light.", "These masses can depend strongly on the U, and with the same U two codes differed by a quarter in one of our tests. Real carriers in such a crystal may hop as small polarons, which are left out.", "The remaining notes are on the crystal's structure and ground state.", "In our tests on five chlorides and bromides, the gap in r²SCAN with a U was up to 1.5 eV too narrow.", "r²SCAN+U+rVV10 can choose the wrong magnetic order, or give one to a crystal that really has none."], "caution": "Some of these results are doubtful; see the notes after them.", "values": {"electron_mass_mₑ": 5.4, "electron_masses_by_direction_mₑ": {"along b": 2.8, "along a": 5.1, "along c": "over 50"}, "electron_mass_within_layers_mₑ": 3.6, "electron_density_of_states_mass_mₑ": 12, "effective_density_of_conduction_states_at_300_K_per_cm3": 1e+21, "distance_to_the_next_conduction_band_of_its_spin_eV": 0.03, "hole_mass_mₑ": 3.4, "hole_masses_by_direction_mₑ": {"along a": 2.1, "along b": 2.5, "along c": "over 50"}, "hole_mass_within_layers_mₑ": 2.3, "hole_density_of_states_mass_mₑ": 4.8, "effective_density_of_valence_states_at_300_K_per_cm3": 2.6e+20, "distance_to_the_next_valence_band_of_its_spin_eV": 0.0}, "structure": {"cell": {"a": 6.209, "b": 3.567, "c": 5.784, "beta": 89.78}, "sites": [["Ni", "1a", 0, 0, 0], ["Mn", "1e", 0.5, 0.5, 0], ["Cl", "2m", 0.3208, 0, 0.7599], ["Cl", "2n", 0.1539, 0.5, 0.2317]], "relaxed_in": "r²SCAN+U+rVV10 (U = 2.4 eV on Ni and 1.7 eV on Mn)", "starting_structure": "a calculated one from the Alexandria database"}, "ground_state": {"method": "r²SCAN+U+rVV10", "program": "dft", "energy_above_hull_meV_per_atom": 12, "magnetic_order": "antiferromagnetic"}, "notes_on_the_results": {"notes": ["Electrons: 2.82 mₑ along b, 5.13 along a and 450 along c, with a harmonic mean of 5.44. Within the layers the mass runs from 2.82 mₑ along b to 5.13 along a, with a harmonic mean of 3.64. Their density-of-states mass, with all bands and valleys, is 11.9 mₑ. At the edge's own wavevector, the next band of its spin lies 0.22 eV higher. Among the states within 0.1 eV of the edge, that vertical distance falls to about 0.03 eV.", "Holes: 2.11 mₑ along a, 2.50 along b and 800 along c, with a harmonic mean of 3.43. Within the layers the mass runs from 2.11 mₑ along a to 2.50 along b, with a harmonic mean of 2.29. Their density-of-states mass, with all bands and valleys, is 4.77 mₑ. At the edge's own wavevector, the next band of its spin lies 0.04 eV lower. Among the states within 0.1 eV of the edge, that vertical distance falls to zero.", "The magnetic cell is twice as large as the crystal's primitive cell. That folds the bands, so the next band can be the same one, brought from another wavevector."], "on_the_method": {"known_error": "We have no test on magnets or on bands as narrow as its electrons' and holes', whose masses depend strongly on the functional and the U, and whose real carriers often hop as small polarons."}}, "run_times": {"this_property": ["r²SCAN+U+rVV10 single point with band energies, 7 runs (12 atoms, 144 k-points, spin-polarised): from 11 s (bands at 64 k-points) to 90 s (bands at 320 k-points) on 16 vCPUs, summing to 4.8 min.", "BoltzTraP2, band interpolation and Boltzmann transport (12 atoms, 8 bands, 662 irreducible k-points): 26 s on 4 vCPUs (Intel Xeon).", "Together these used 79 vCPU-minutes."]}}